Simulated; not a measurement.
{"formula": "Na2CrHf2Te6", "space_group": "C2/m", "property": "relaxed structure and formation energy", "method": {"name": "r²SCAN+rVV10", "program": "dft"}, "notes": ["A learned potential took the relaxation's first steps, and DFT finished it. No distortion of lower symmetry was looked for, except any that an order of spins or orbitals brings, so the crystal may be unstable against one.", "The values with spin–orbit coupling rest on a further run, with no atom moved and the spins started along c. All the others leave it out.", "The hull is built from a list of measured and predicted phases of these elements, in the same method. Most of those were relaxed by a learned potential and then loosely by DFT, which in a few left the potential's cell as it was.", "In our tests the cohesive energies of 22 transition metals missed by 0.4 eV per atom on average, and a compound carries its elements' errors in proportion.", "A label such as Te1 counts that element's sites, in the structure's order.", "Our list of phases has no other structure of this formula, so none was compared.", "r²SCAN+rVV10 can give a metal moments that are too large, or that the real one lacks, and can choose the wrong order.", "r²SCAN puts the magnetic metals Cr, Fe and Co too low in energy beside many of their compounds, so this crystal's energy above the hull may be too high."], "caution": "Some of these results are doubtful; see the notes after them.", "structure": {"cell": {"a": 7.055, "b": 12.297, "c": 7.84, "beta": 107.57}, "sites": [["Na", "4g", 0, 0.164, 0], ["Cr", "2c", 0, 0, 0.5], ["Hf", "4h", 0, 0.327, 0.5], ["Te", "4i", 0.2559, 0, 0.2884], ["Te", "8j", 0.2485, 0.1635, 0.7257]], "relaxed_in": "r²SCAN+rVV10", "before_relaxation": {"source": "a calculated one from the Alexandria database", "space_group": "C2/m", "cell": {"a": 7.027, "b": 12.209, "c": 8.116, "beta": 107.31}, "sites": [["Na", "4g", 0, 0.1673, 0], ["Cr", "2c", 0, 0, 0.5], ["Hf", "4h", 0, 0.3284, 0.5], ["Te", "4i", 0.252, 0, 0.291], ["Te", "8j", 0.2416, 0.1602, 0.718]]}}, "values": {"formation_energy_eV_per_atom": -0.898, "energy_above_hull_meV_per_atom": 38, "cohesive_energy_eV_per_atom": 4.03, "band_gap_eV": 0.0, "states_at_fermi_level_per_eV_per_atom": 0.13, "unenhanced_sommerfeld_coefficient_mJ_per_K2_per_mol_of_atoms": 0.3, "density_g_per_cm3": 6.25, "volume_Å3_per_atom": 29.48, "magnetic_order": "ferromagnetic", "kind_of_order_is_decided_in_this_method": false, "net_moment_μB_per_formula_unit": 3.95, "formation_energy_with_spin_orbit_eV_per_atom": -0.891, "band_gap_with_spin_orbit_eV": 0.0, "states_at_fermi_level_with_spin_orbit_per_eV_per_atom": 0.13, "dimensions_of_bonding": 3, "is_polar": false, "nearest_neighbours_Å": {"Cr–Te": 2.8, "Hf–Te": 2.86, "Na–Te": 3.16}, "neighbours": {"Na": "6 Te at 3.16 Å [NaTe₆ octahedron, angles 80 to 101°]", "Cr": "6 Te (2 at 2.80 and 4 at 2.89 Å) [CrTe₆ octahedron]", "Hf": "6 Te (2 at 2.86, 2 at 2.89 and 2 at 2.92 Å) [HfTe₆ octahedron]", "Te1": "1 Cr at 2.80 Å, 2 Hf at 2.92 Å and 2 Na at 3.16 Å", "Te2": "2 Hf at 2.86 and 2.89 Å, 1 Cr at 2.89 Å and 2 Na at 3.16 Å"}, "lowest_mixture_of_other_formulas": [{"formula": "HfTe2", "space_group": "P-3m1", "share_of_atoms": 0.364, "formation_energy_eV_per_atom": -0.981, "structure_is_from": "the Materials Project"}, {"formula": "Na2HfTe3", "space_group": "C2/m", "share_of_atoms": 0.364, "formation_energy_eV_per_atom": -1.092, "structure_is_from": "Alexandria"}, {"formula": "NaCrTe2", "space_group": "P-3m1", "share_of_atoms": 0.242, "formation_energy_eV_per_atom": -0.754, "structure_is_from": "OQMD"}, {"formula": "Cr", "share_of_atoms": 0.03}], "energy_above_that_mixture_meV_per_atom": 38}, "notes_on_the_results": {"notes": ["The states at the Fermi level are averaged over about 0.1 eV. Its bands overlap so little that this average may be what gives it most of them, so they and the Sommerfeld coefficient are only rough.", "Through its 6 Te, Na shares edges with 3 Na, 2 Cr and 4 Hf, and corners with 2 Cr and 4 Hf. Through its 6 Te, Cr shares edges with 4 Na and 6 Hf, and corners with 4 Na. Through its 6 Te, Hf shares edges with 4 Na, 3 Cr and 3 Hf, and corners with 4 Na.", "The formation energy is relative to bcc Na, antiferromagnetic bcc Cr, hcp Hf and trigonal Te.", "The magnetic order is undecided, since the lowest states are too close to rank with confidence.", "It has no gap, as the valence and conduction bands overlap, by at least 0.15 eV.", "With spin–orbit coupling it has no gap, as the valence and conduction bands, of both spins together, overlap by at least 0.09 eV. Without it there is none, as they overlap by at least 0.11 eV. The two overlaps come from different k-points, so a change in them needn't all be the coupling's.", "Its bands, in r²SCAN+rVV10, touch or overlap only slightly, and that functional can close a real gap."], "on_the_method": {"known_error": "On compounds with a large volume per atom in our tests, it missed measured formation enthalpies by 0.06 eV per atom and volumes by 1.7% on average. Its competing phases and elements may have used any of our builds. Put on one zero, their energies agreed within 0.13 meV per atom in nine of ten, but about one magnetic run in fifty ended in another state."}}, "run_times": {"relaxation_and_ground_state": ["The learned potential PET-OMat, first guess at the structure, which DFT may not use (11 atoms): 10 s on 4 vCPUs (AMD EPYC).", "r²SCAN+rVV10 single point (11 atoms, 30 k-points, spin-polarised): 21 s on 4 vCPUs (Intel Xeon).", "r²SCAN+rVV10 single point, 11 runs (spin-polarised): from 21 s (11 atoms, 160 k-points, light settings) to 1.8 min (22 atoms, 144 k-points) on 16 vCPUs, summing to 8.4 min.", "r²SCAN+rVV10 relaxation (11 atoms, 108 k-points, spin-polarised, 6 steps): 23 s on 16 vCPUs (AMD EPYC).", "r²SCAN+rVV10 single point with band energies, 4 runs (11 atoms, 288 k-points, spin-polarised): from 17 s (bands at 38 k-points) to 67 s (bands at 230 k-points) on 16 vCPUs, summing to 2.5 min.", "r²SCAN+rVV10 single point with density of states (11 atoms, 4×4×4 k-mesh, 8×8×8 k-mesh for the density of states, spin-polarised): 13 s on 16 vCPUs (AMD EPYC).", "r²SCAN+rVV10+SOC single point with density of states (11 atoms, 4×4×4 k-mesh, 8×8×8 k-mesh for the density of states): 90 s on 16 vCPUs (Intel Xeon).", "r²SCAN+rVV10+SOC single point with band energies (11 atoms, 4×4×4 k-mesh, bands at 18 k-points): 24 s on 16 vCPUs (AMD EPYC).", "Together these used 3.6 vCPU-hours."]}}